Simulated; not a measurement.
{"formula": "Zn7Al", "space_group": "I4/mmm", "property": "relaxed structure and formation energy", "method": {"name": "r²SCAN", "program": "dft", "known_error": "On alloys and other crystals with few anions or none in our tests, it missed measured formation enthalpies by 0.05 eV per atom and volumes by 1.5% on average. Its competing phases and elements may have used any of our builds. Put on one zero, their energies agreed within 0.13 meV per atom in nine of ten, but about one magnetic run in fifty ended in another state."}, "notes": ["A learned potential took the relaxation's first steps, and DFT finished it. No distortion of lower symmetry was looked for, except any that an order of spins or orbitals brings, so the crystal may be unstable against one.", "The hull is built from a list of measured and predicted phases of these elements, in the same method. Most of those were relaxed by a learned potential and then loosely by DFT, which in a few left the potential's cell as it was.", "The states at the Fermi level are averaged over about 0.1 eV.", "A label such as Zn1 counts that element's sites, in the structure's order.", "The formation energy is relative to hcp Zn and fcc Al.", "Our list of phases has no other structure of this formula, so none was compared."], "structure": {"cell": {"a": 3.877, "c": 15.534}, "sites": [["Zn", "2a", 0, 0, 0], ["Zn", "4e", 0, 0, 0.2503], ["Zn", "8g", 0, 0.5, 0.1267], ["Al", "2b", 0, 0, 0.5]], "relaxed_in": "r²SCAN", "before_relaxation": {"source": "a calculated one from the Alexandria database", "space_group": "I4/mmm", "cell": {"a": 3.939, "c": 15.885}, "sites": [["Zn", "2a", 0, 0, 0], ["Zn", "4e", 0, 0, 0.2505], ["Zn", "8g", 0, 0.5, 0.1252], ["Al", "2b", 0, 0, 0.5]]}}, "values": {"formation_energy_eV_per_atom": 0.036, "energy_above_hull_meV_per_atom": 36, "cohesive_energy_eV_per_atom": 1.7, "band_gap_eV": 0.0, "states_at_fermi_level_per_eV_per_atom": 0.29, "unenhanced_sommerfeld_coefficient_mJ_per_K2_per_mol_of_atoms": 0.67, "density_g_per_cm3": 6.89, "volume_Å3_per_atom": 14.59, "magnetic_order": "none", "dimensions_of_bonding": 3, "is_polar": false, "nearest_neighbours_Å": {"Zn–Zn": 2.72, "Zn–Al": 2.74}, "neighbours": {"Zn1": "4 Al at 2.74 Å and 8 Zn at 2.76 Å [cuboctahedron]", "Zn2": "12 Zn (4 at 2.72, 4 at 2.73 and 4 at 2.74 Å) [cuboctahedron]", "Zn3": "10 Zn at 2.72 to 2.76 Å and 2 Al at 2.76 Å [cuboctahedron]", "Al": "12 Zn (4 at 2.74 and 8 at 2.76 Å) [cuboctahedron]"}, "shortest_distances_of_other_pairs_Å": {"Al–Al": 3.88}, "lowest_mixture_of_other_formulas": [{"formula": "Zn", "share_of_atoms": 0.875}, {"formula": "Al", "share_of_atoms": 0.125}], "energy_above_that_mixture_meV_per_atom": 36}, "notes_on_the_results": {"notes": ["The relaxed crystal is itself among the listed phases, one from Alexandria.", "No lower state came from starting with parallel spins."]}, "run_times": {"relaxation_and_ground_state": ["The learned potential PET-MAD, first guess at the structure, which DFT may not use (8 atoms): 16 s on 4 vCPUs (AMD EPYC).", "r²SCAN single point, 5 runs (8 atoms): from 7 s (72 k-points, spin-polarised) to 16 s (400 k-points, spin-polarised, light settings) on 4 vCPUs (Intel Xeon), summing to 56 s.", "r²SCAN relaxation (8 atoms, 400 k-points, 5 steps): 20 s on 4 vCPUs (Intel Xeon).", "r²SCAN relaxation (8 atoms, 800 k-points, 5 steps): 14 s on 16 vCPUs (Intel Xeon).", "r²SCAN single point with band energies (8 atoms, 400 k-points, bands at 172 k-points): 15 s on 4 vCPUs (Intel Xeon).", "Together these used 11 vCPU-minutes."]}}